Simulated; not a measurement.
{"formula": "Ni6AlSn", "space_group": "P4/mmm", "property": "altermagnetism and spin splitting", "method": {"name": "r²SCAN", "program": "dft", "known_error": "Its classing of a given order agreed with a second analysis for all 137 antiferromagnets in our tests, so it is as sure as the calculated order and structure."}, "notes": ["The values leave out spin–orbit coupling.", "The remaining notes are on the crystal's structure and ground state.", "r²SCAN can give a metal moments that are too large, or that the real one lacks, and can choose the wrong order."], "caution": "The crystal's structure or ground state is in some doubt; see the notes after the results.", "values": {"is_altermagnet": false, "largest_spin_moment_within_a_sphere_μB": 0.51}, "structure": {"cell": {"a": 3.622, "c": 7.177}, "sites": [["Ni", "1a", 0, 0, 0], ["Ni", "1b", 0, 0, 0.5], ["Ni", "4i", 0, 0.5, 0.2362], ["Al", "1c", 0.5, 0.5, 0], ["Sn", "1d", 0.5, 0.5, 0.5]], "relaxed_in": "r²SCAN", "starting_structure": "a calculated one, made by putting other elements into a structure from the Materials Project or the Crystallography Open Database and relaxing it with the learned potential PET-OMat"}, "ground_state": {"method": "r²SCAN", "program": "dft", "energy_above_hull_meV_per_atom": 12, "magnetic_order": "antiferromagnetic", "kind_of_order_is_decided_in_this_method": false}, "notes_on_the_results": {"notes": ["In the calculated order, spins are parallel out to 3.62 Å, and opposed in all of the Ni3–Ni3 pairs at 3.79 Å and in none at 4.25 Å. An element's sites are numbered as they come in the structure. The real crystal's pattern can be another.", "It isn't an altermagnet, since a translation takes one spin's atoms to the other's, which makes the two spins' bands the same at every k-point. None of the orders that were searched is one.", "The remaining notes are on the crystal's structure and ground state.", "The magnetic order is undecided, since the lowest states are too close to rank with confidence."]}}